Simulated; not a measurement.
{"formula": "Li4PdP2S8", "space_group": "P-1", "property": "refractive index and optical absorption", "method": {"name": "r²SCAN by independent particles, moved to HSE06's gap, without excitons, local fields, phonons or spin–orbit coupling", "program": "dft", "known_error": "In our tests on 54 crystals with direct gaps over 1.2 eV, it missed the refractive index measured below the gap by 3% on average, while Abbe numbers were about a quarter too high, and absorption near the edge was often only half the measured."}, "notes": ["The onsets share the error of HSE06's gap. In our tests on nine compounds of Pd, Pt or Ir without moments, none an oxide, fluoride or chloride, HSE06 missed the measured gap by 0.3 eV on average, either way.", "Coordinates of k are in the reciprocal axes of the conventional cell.", "The remaining notes are on the crystal's structure and ground state.", "The gap in r²SCAN is typically 20 to 30% too narrow, by our tests."], "structure": {"cell": {"a": 6.914, "b": 6.657, "c": 6.867, "alpha": 87.32, "beta": 83.97, "gamma": 84.15}, "sites": [["Li", "2i", 0.1845, 0.4258, 0.133], ["Li", "2i", 0.3052, 0.8613, 0.5458], ["Pd", "1a", 0, 0, 0], ["P", "2i", 0.1875, 0.3019, 0.6895], ["S", "2i", 0.0938, 0.7939, 0.2685], ["S", "2i", 0.1741, 0.5898, 0.7769], ["S", "2i", 0.307, 0.1102, 0.9013], ["S", "2i", 0.3325, 0.2391, 0.4261]], "relaxed_in": "r²SCAN", "starting_structure": "a calculated one from the Open Quantum Materials Database"}, "values": {"refractive_index_at_long_wavelengths": 2.19, "electronic_permittivity": 4.78, "refractive_index_at_589_nm": 2.29, "refractive_index_at_589_nm_by_polarisation": {"at 29° from a": 2.16, "at 35° from b": 2.24, "at 46° from c": 2.45}, "birefringence_at_long_wavelengths": 0.228, "birefringence_at_589_nm": 0.29, "abbe_number": 14, "onset_of_direct_absorption_at_1_per_μm_eV": 3.04, "onset_above_band_gap_eV": 0.3, "onset_of_direct_absorption_at_10_per_μm_eV": 3.86, "direct_absorption_at_589_nm_per_μm": 0, "efficiency_of_an_ideal_solar_cell_0.5_μm_thick_by_direct_absorption_percent": 3.4}, "ground_state": {"method": "r²SCAN", "program": "dft", "energy_above_hull_meV_per_atom": 24, "magnetic_order": "none"}, "notes_on_the_results": {"notes": ["Every transition is moved up by 0.90 eV, which makes the least direct gap 2.99 eV, as in HSE06. The band gap in HSE06 is 2.73 eV, and without phonons nothing is absorbed between the two.", "The transition across r²SCAN's least direct gap, at the zone-boundary point k = (0.5, 0.5, 0), is forbidden or nearly so: its Kane energy 2|p|²/m is under 0.01 eV. The first transition at that point whose mean Kane energy is 1 eV or more lies 1.15 eV higher.", "Some polarisation reaches 1 per μm at 3.02 eV, and at 3.16 eV all of them do, a spread of 0.14 eV. The first polarisation lies at 26° from c and the last at 28° from b, 80° apart.", "Up to 10 eV, the mean ε₂, smoothed by 0.1 eV, has peaks of 4.1 at 4.2 eV, 4.8 at 5.9 eV, 6.2 at 7.9 eV and 7.4 at 9.7 eV.", "Sunlight (AM1.5G) offers 3.7 mA/cm² above the band gap of 2.73 eV, of which a film 500 nm thick on a mirror, with no reflection at its front, absorbs 1.5 by direct transitions. With only the radiative loss of a perfect absorber with that gap, a film's efficiency would be 3.4%."]}, "run_times": {"this_property": ["HSE06 single point with band energies (15 atoms, 36 k-points, bands at 9 k-points): 31 s on 16 vCPUs (Intel Xeon).", "r²SCAN single point with independent-particle optics (15 atoms, 54 k-points, 109 bands, k·p interpolation between the k-points): 83 s on 4 vCPUs (Intel Xeon).", "r²SCAN single point with independent-particle optics (15 atoms, 54 k-points, 1 k-point for the optics, 30 empty bands): 37 s on 4 vCPUs (Intel Xeon).", "Together these used 16 vCPU-minutes."]}}